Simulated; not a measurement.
{"formula": "Tl2HfSb2O6", "space_group": "C2/m", "property": "refractive index and optical absorption", "method": {"name": "r²SCAN+rVV10 by independent particles, moved to HSE06's gap, without excitons, local fields, phonons or spin–orbit coupling", "program": "dft", "known_error": "In our tests on 54 crystals with direct gaps over 1.2 eV, it missed the refractive index measured below the gap by 3% on average, while Abbe numbers were about a quarter too high, and absorption near the edge was often only half the measured."}, "notes": ["Local fields would lower the index and the absorption most for light polarised perpendicular to its layers. In our tests on four layered semiconductors, that index less the one within the layers was 0.2 to 0.6 too high, so a large birefringence may be half the real one, and a small one many times too small or of the wrong sign. If p, d or f levels of Tl and Sb form a band edge, spin–orbit coupling mixes them, which can brighten a weak or forbidden transition, though not one that parity forbids, and can shrink the spread between polarisations.", "The onsets share the error of HSE06's gap. In our tests on 31 oxides and halides of Zn, Cd, Ga, In, Ge, Sn or Sb, HSE06's gap was nearly always narrower than the measured one, by 0.55 eV on average.", "Coordinates of k are in the reciprocal axes of the conventional cell."], "caution": "Some of these results are doubtful; see the notes after them.", "structure": {"cell": {"a": 9.339, "b": 5.896, "c": 7.309, "beta": 108.29}, "sites": [["Tl", "4i", 0.2229, 0, 0.6612], ["Hf", "2a", 0, 0, 0], ["Sb", "4i", 0.4013, 0, 0.2514], ["O", "4i", 0.2278, 0, 0.0204], ["O", "8j", -0.0292, 0.2568, 0.7935]], "relaxed_in": "r²SCAN+rVV10", "starting_structure": "a calculated one from the Alexandria database"}, "values": {"refractive_index_at_long_wavelengths": 2.41, "electronic_permittivity": 5.78, "refractive_index_at_589_nm": 2.6, "refractive_index_at_589_nm_by_polarisation": {"at 12° from c": 2.42, "at 30° from a": 2.5, "along b": 2.87}, "birefringence_at_long_wavelengths": 0.274, "birefringence_at_589_nm": 0.453, "abbe_number": null, "onset_of_direct_absorption_at_1_per_μm_eV": 1.92, "onset_above_band_gap_eV": 0.58, "onset_of_direct_absorption_at_10_per_μm_eV": 3.2, "direct_absorption_at_589_nm_per_μm": 1.5, "efficiency_of_an_ideal_solar_cell_0.5_μm_thick_by_direct_absorption_percent": 14.1}, "ground_state": {"method": "r²SCAN+rVV10", "program": "dft", "energy_above_hull_meV_per_atom": 88, "magnetic_order": "none"}, "notes_on_the_results": {"notes": ["Every transition is moved up by 0.37 eV, which makes the least direct gap 1.82 eV, as in HSE06. The band gap in HSE06 is 1.34 eV, and without phonons nothing is absorbed between the two.", "The transition across r²SCAN+rVV10's least direct gap, at a point near k = (0.92, 0, −0.1), is weak: its Kane energy 2|p|²/m is 0.16 eV, as a mean over polarisations. The first transition at that point whose mean Kane energy is 1 eV or more lies 0.95 eV higher.", "Some polarisation reaches 1 per μm at 1.84 eV, and at 3.30 eV all of them do, a spread of 1.46 eV. The first polarisation lies along b and the last at 13° from a, 90° apart.", "Up to 9 eV, the mean ε₂, smoothed by 0.1 eV, has peaks of 7.4 at 4.7 eV, 6.7 at 5.6 eV and 5.5 at 7.4 eV.", "Light of 589 nm lies above the direct gap, so the index there is the real part of a complex one, which we haven't tested and which can change fast with the wavelength. The mean index rises by 0.1192 from 656 to 486 nm, for an Abbe number of 13.5, which doesn't count, since the crystal absorbs at or near those wavelengths.", "Sunlight (AM1.5G) offers 35.0 mA/cm² above the band gap of 1.34 eV, of which a film 500 nm thick on a mirror, with no reflection at its front, absorbs 15.0 by direct transitions. With only the radiative loss of a perfect absorber with that gap, a film's efficiency would be 14.1%. With so indirect a gap a real film also absorbs with a phonon's help, as silicon does, and could be far more efficient.", "Spin–orbit coupling, which is left out, narrows the least direct gap by 0.09 eV, and may move the onsets by as much.", "The remaining notes are on the crystal's structure and ground state.", "The crystal's relaxation moved far from the starting structure.", "At its size, the gap in r²SCAN+rVV10 is typically 20 to 40% too narrow, by our tests, and can be under half the real one."]}, "run_times": {"this_property": ["HSE06 single point with band energies (11 atoms, 72 k-points, bands at 2 k-points): 30 s on 16 vCPUs (Intel Xeon).", "r²SCAN+rVV10 single point with independent-particle optics (11 atoms, 192 k-points, 103 bands, k·p interpolation between the k-points): 35 s on 16 vCPUs (Intel Xeon).", "r²SCAN+rVV10 single point with independent-particle optics (11 atoms, 192 k-points, 1 k-point for the optics, 21 empty bands): 15 s on 16 vCPUs (Intel Xeon).", "Together these used 21 vCPU-minutes."]}}